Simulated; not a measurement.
{"formula": "GaS", "space_group": "P6_3/mmc", "property": "the elastic constants, and the bulk, shear and Young's moduli", "method": {"name": "small strains, starting from the crystal as relaxed in rVV10", "program": "VASP 6.6.1", "run_in": "rVV10", "as_run": ["VASP strained the relaxed crystal, in rVV10."], "by_quantity": ["bulk modulus: rVV10, Hill's mean"], "in_general": "The cell is strained slightly along each independent direction, its atoms are relaxed, and the elastic constants are read from the stresses, in the ground state's own method and magnetic order. The moduli are Hill's means for a dense polycrystal at 0 K. They say how a perfect crystal gives at first, and nothing of when it yields or breaks. Our DFT code, VASP or ABINIT gives the forces and stresses, and our own scripts fit the constants to them. Outside our DFT code they also relax the atoms, and they correct VASP's stress for its cutoff."}, "notes": ["VASP strained the relaxed crystal, in rVV10."], "caution": "Some of these results are doubtful; see the notes after them.", "values": {"bulk_modulus_in_GPa": 36, "shear_modulus_in_GPa": 21, "Young's_modulus_in_GPa": 53}, "structure": {"cell": {"a": 3.654, "c": 15.527}, "sites": [["Ga", "4f", "1/3", "2/3", 0.1701], ["S", "4f", "1/3", "2/3", 0.6]], "relaxed_in": "rVV10", "starting_structure": "a measured one from the Crystallography Open Database"}, "notes_on_the_results": {"notes": ["Elastic constants in GPa (atoms relaxed under strains of about 1%, x along a and y in the plane of a and b): C₁₁ = 106, C₁₂ = 28.4, C₁₃ = 12.1, C₃₃ = 44.6, C₄₄ = 10.0.", "A polycrystal, by Hill's mean: bulk modulus 36.4 GPa, shear modulus 21.2 GPa, Young's modulus 53.3 GPa, Poisson's ratio 0.26. The crystal is so anisotropic that the mean is only a rough guide, since Reuss's and Voigt's bounds put the shear modulus between 17.1 and 25.4 GPa."]}, "run_times": {"this_calculation": ["The learned potential PET-OMat, finite-difference Hessian to precondition DFT's relaxation, 5 runs (8 atoms): 10 to 14 s each on 4 vCPUs (AMD EPYC), summing to 65 s.", "VASP, rVV10 relaxation in a fixed cell for the elastic constants, 5 runs (8 atoms, 128 k-points): from 41 s (2 steps) to 2.9 min (3 steps) on 16 vCPUs, summing to 8.6 min.", "Together these used 2.4 vCPU-hours."]}}